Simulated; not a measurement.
{"formula": "Sr2HfTcO6", "space_group": "Fm-3m", "property": "refractive index and optical absorption", "method": {"name": "r²SCAN by independent particles, moved to HSE06's gap, without excitons, local fields, phonons or spin–orbit coupling", "program": "dft", "known_error": "We have no test on magnets, and in our tests on 54 other crystals with direct gaps over 1.2 eV, it missed the refractive index measured below the gap by 3% on average."}, "notes": ["In a magnet one shift for all transitions is crude, and those within an ion's own shell, which colour many such crystals, are missing. Its magnetic order, with its orbitals, has less symmetry than the given structure, and so adds to any difference between polarisations. Domains, or warmth, would average that part out.", "The onsets share the error of HSE06's gap. In our one test on a magnet of a 4d or 5d metal HSE06's gap was about 2 eV wider than the measured one, and in 44 magnetic insulators of 3d metals it missed by 0.7 eV on average.", "The remaining notes are on the crystal's structure and ground state.", "r²SCAN can choose the wrong magnetic order, or give one to a crystal that really has none."], "caution": "Some of these results are doubtful; see the notes after them.", "values": {"refractive_index_at_long_wavelengths": 2.15, "electronic_permittivity": 4.61, "refractive_index_at_589_nm": 2.24, "abbe_number": null, "onset_of_direct_absorption_at_1_per_μm_eV": 3.43, "onset_above_band_gap_eV": 1.21, "onset_of_direct_absorption_at_10_per_μm_eV": 3.51, "direct_absorption_at_589_nm_per_μm": 0, "efficiency_of_an_ideal_solar_cell_0.5_μm_thick_by_direct_absorption_percent": 1.8}, "structure": {"cell": {"a": 8.082}, "sites": [["Sr", "8c", 0.25, 0.25, 0.25], ["Hf", "4a", 0, 0, 0], ["Tc", "4b", 0.5, 0.5, 0.5], ["O", "24e", 0.2536, 0, 0]], "relaxed_in": "r²SCAN", "starting_structure": "a calculated one from the Alexandria database"}, "ground_state": {"method": "r²SCAN", "program": "dft", "energy_above_hull_meV_per_atom": 20, "magnetic_order": "antiferromagnetic"}, "notes_on_the_results": {"notes": ["Every transition is moved up by 1.24 eV, which makes the least direct gap 2.65 eV, as in HSE06. The band gap in HSE06 is 2.22 eV, and without phonons nothing is absorbed between the two.", "The transition across r²SCAN's least direct gap is weak: its Kane energy 2|p|²/m is 0.03 eV, as a mean over polarisations. That is summed over the 2 transitions within about 0.03 eV of the lowest. The first transition at that point whose mean Kane energy is 1 eV or more lies 0.88 eV higher.", "Direct absorption that is under 1 per μm, but can still matter in a thick piece, begins at the least direct gap of 2.65 eV.", "The polarisations' onsets lie close together: their spread, from where one reaches 1 per μm to where all do, is 0.06 eV.", "Up to 10 eV, the mean ε₂, smoothed by 0.1 eV, has peaks of 6.8 at 3.6 eV, 5.6 at 6.2 eV and 8.0 at 8.3 eV.", "The mean index rises by 0.0832 from 656 to 486 nm, for an Abbe number of 14.9, which doesn't count, since the crystal absorbs at or near those wavelengths.", "Sunlight (AM1.5G) offers 10.3 mA/cm² above the band gap of 2.22 eV, of which a film 500 nm thick on a mirror, with no reflection at its front, absorbs 1.1 by direct transitions. With only the radiative loss of a perfect absorber with that gap, a film's efficiency would be 1.8%. With so indirect a gap a real film also absorbs with a phonon's help, as silicon does, and could be far more efficient.", "The order of its spins splits polarisations that the given structure makes alike, so the spread of the onsets is unsure, and the birefringence may owe something to that order.", "The remaining notes are on the crystal's structure and ground state.", "Without a U, the gap in r²SCAN of a compound with moments on an open d shell can be several times too narrow."]}, "run_times": {"this_property": ["HSE06 single point with band energies (20 atoms, 32 k-points, bands at 1 k-point, spin-polarised): 33 s on 16 vCPUs (Intel Xeon).", "r²SCAN single point with independent-particle optics (20 atoms, 150 k-points, 75-point k-mesh for the optics, 195 bands, k·p interpolation between the k-points, spin-polarised): 89 s on 16 vCPUs (Intel Xeon).", "r²SCAN single point with independent-particle optics (20 atoms, 150 k-points, 1 k-point for the optics, 66 empty bands, spin-polarised): 42 s on 16 vCPUs (Intel Xeon).", "Together these used 44 vCPU-minutes."]}}